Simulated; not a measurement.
{"formula": "LaNpN2Te", "space_group": "Cmcm", "property": "refractive index and optical absorption", "method": {"name": "r²SCAN by independent particles, moved to HSE06's gap, without excitons, local fields, phonons or spin–orbit coupling", "program": "dft", "known_error": "We have no test on magnets, and in our tests on 54 other crystals with direct gaps over 1.2 eV, it missed the refractive index measured below the gap by 3% on average."}, "notes": ["Spin–orbit coupling, which is left out, splits a partly filled f shell, and may change the gap and this spectrum markedly.", "The onsets share the error of HSE06's gap. We have no test on such magnets, and in our tests on four magnetic dioxides of actinides HSE06 missed the measured gap by 0.3 eV on average.", "Coordinates of k are in the reciprocal axes of the conventional cell.", "The remaining notes are on the crystal's structure and ground state.", "A partly filled 5f shell has several states in r²SCAN, and a calculation can end in one that is up to 0.1 eV per atom above the lowest, with another gap and another ranking of the magnetic orders.", "The ground state's moments on neptunium are the spins alone, without the orbital moments that spin–orbit coupling brings. The real moments on neptunium, and their order, may be quite different, or they may vanish.", "r²SCAN puts the filled 5f levels of neptunium too high and the empty ones too low, so the real gap may be much wider than r²SCAN's.", "r²SCAN can choose the wrong magnetic order, or give one to a crystal that really has none."], "caution": "Some of these results are doubtful; see the notes after them.", "values": {"refractive_index_at_long_wavelengths": 3.34, "electronic_permittivity": 11.1, "refractive_index_at_589_nm": 3.35, "refractive_index_at_589_nm_by_polarisation": {"along a": 3.46, "along b": 3.51, "along c": 3.11}, "birefringence_at_long_wavelengths": 0.48, "birefringence_at_589_nm": 0.379, "abbe_number": null, "onset_of_direct_absorption_at_1_per_μm_eV": 1.2, "onset_above_band_gap_eV": 0.18, "onset_of_direct_absorption_at_10_per_μm_eV": 1.25, "direct_absorption_at_589_nm_per_μm": 13, "efficiency_of_an_ideal_solar_cell_0.5_μm_thick_by_direct_absorption_percent": 26.9}, "structure": {"cell": {"a": 5.715, "b": 12.97, "c": 5.751}, "sites": [["La", "4c", 0, 0.1023, 0.25], ["Np", "4c", 0, 0.4274, 0.25], ["N", "8e", 0.2752, 0, 0], ["Te", "4c", 0, 0.7615, 0.25]], "relaxed_in": "r²SCAN", "starting_structure": "a calculated one from the Alexandria database"}, "ground_state": {"method": "r²SCAN", "program": "dft", "energy_above_hull_meV_per_atom": 0, "magnetic_order": "ferromagnetic", "kind_of_order_is_decided_in_this_method": false}, "notes_on_the_results": {"notes": ["Every transition is moved up by 0.70 eV, which makes the least direct gap 1.16 eV, as in HSE06. The band gap in HSE06 is 1.02 eV, and without phonons nothing is absorbed between the two.", "The transition across r²SCAN's least direct gap, at a point near k = (0.2, 0.02, 0), is forbidden or nearly so: its Kane energy 2|p|²/m is under 0.01 eV. The first transition at that point whose mean Kane energy is 1 eV or more lies 2.52 eV higher. But absorption is strong just above that gap, so the transition across the least direct gap doesn't describe the edge.", "The polarisations' onsets lie close together: their spread, from where one reaches 1 per μm to where all do, is 0.03 eV.", "Up to 8 eV, the mean ε₂, smoothed by 0.1 eV, has peaks of 7.9 at 1.4 eV and 9.6 at 4.5 eV.", "Light of 589 nm lies above the direct gap, so the index there is the real part of a complex one, which we haven't tested and which can change fast with the wavelength. The mean index rises by 0.4927 from 656 to 486 nm, for an Abbe number of 4.8, which doesn't count, since the crystal absorbs at or near those wavelengths.", "Sunlight (AM1.5G) offers 47.2 mA/cm² above the band gap of 1.02 eV, of which a film 500 nm thick on a mirror, with no reflection at its front, absorbs 40.4 by direct transitions. With only the radiative loss of a perfect absorber with that gap, a film's efficiency would be 26.9%. That is as uncertain as the absorption near the edge.", "The shift exceeds the gap that it corrects, so the strength of the absorption near the edge is uncertain. Where that absorption is strong, the index is uncertain too, even at long wavelengths. In a magnet one shift for all transitions is crude, and those within an ion's own shell, which colour many such crystals, are missing. Its magnetic order, with its orbitals, has less symmetry than the given structure, and so adds to any difference between polarisations. Domains, or warmth, would average that part out. With Np, spin–orbit coupling could lower the edge by anything from almost nothing to about 1.2 eV, and no value from this spectrum is corrected for that. If p, d or f levels of Np and Te form a band edge, spin–orbit coupling mixes them, which can brighten a weak or forbidden transition, though not one that parity forbids. r²SCAN misplaces the f levels of La and Np, so the transitions from or to them are unreliable.", "The order of its spins splits polarisations that the given structure makes alike, so the spread of the onsets is unsure, and the birefringence may owe something to that order.", "The remaining notes are on the crystal's structure and ground state.", "The magnetic order is undecided, since an order that lay near or below parallel spins in rougher runs has no final run on this structure.", "A distortion to a lower symmetry strains the crystal by up to 0.4% and shifts atoms by up to 0.01 Å, which is averaged out in the structure that is given."]}, "run_times": {"this_property": ["HSE06 single point with band energies, with its SCF unconverged, 2 runs (10 atoms, 36 k-points, bands at 13 k-points, spin-polarised): 81 s to 1.9 min each on 16 vCPUs (Intel Xeon).", "PBEsol+U single point, 2 runs (10 atoms, 18 k-points, spin-polarised): 13 to 26 s each on 4 vCPUs (Intel Xeon).", "PBEsol+U search for the lowest filling of the orbitals (10 atoms, 18 k-points, spin-polarised, light settings): 25 s on 4 vCPUs (Intel Xeon).", "HSE06 single point with band energies (10 atoms, 36 k-points, bands at 13 k-points, spin-polarised): 9.3 min on 16 vCPUs (Intel Xeon).", "r²SCAN single point with independent-particle optics, 2 runs (10 atoms, 192 k-points, spin-polarised): 4.0 min (1 k-point for the optics, 61 empty bands) and 13 min (89 empty bands, k·p interpolation between the k-points) on 16 vCPUs (Intel Xeon).", "Together these used 8.1 vCPU-hours."]}}